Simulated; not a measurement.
{"formula": "Ca4Cu3Zn2P5", "space_group": "P6_3/mmc", "property": "refractive index and optical absorption", "method": {"name": "r²SCAN by independent particles, moved to HSE06's gap, without excitons, local fields, phonons or spin–orbit coupling", "program": "dft", "known_error": "In our tests on 54 crystals with direct gaps over 1.2 eV, it missed the refractive index measured below the gap by 3% on average, while Abbe numbers were about a quarter too high, and absorption near the edge was often only half the measured."}, "notes": ["The onsets share the error of HSE06's gap. In our tests on 80 compounds of Cu or Ag, HSE06 missed the measured gap by 0.35 eV on average, and was usually too narrow."], "caution": "Some of these results are doubtful; see the notes after them.", "values": {"refractive_index_at_long_wavelengths": 3.15, "electronic_permittivity": 9.93, "refractive_index_at_589_nm": 3.78, "refractive_index_at_589_nm_by_polarisation": {"across c": 3.88, "along c": 3.56}, "birefringence_at_long_wavelengths": 0.188, "birefringence_at_589_nm": 0.316, "abbe_number": null, "onset_of_direct_absorption_at_1_per_μm_eV": 2.28, "onset_above_band_gap_eV": 1.7, "onset_of_direct_absorption_at_10_per_μm_eV": 2.54, "direct_absorption_at_589_nm_per_μm": 0.39, "efficiency_of_an_ideal_solar_cell_0.5_μm_thick_by_direct_absorption_percent": 3.3}, "structure": {"cell": {"a": 4.013, "c": 37.248}, "sites": [["Ca", "4e", 0, 0, 0.0914], ["Ca", "4e", 0, 0, 0.1971], ["Cu", "2c", "1/3", "2/3", 0.25], ["Cu", "4f", "1/3", "2/3", 0.6438], ["Zn", "4f", "1/3", "2/3", 0.0244], ["P", "2d", "1/3", "2/3", 0.75], ["P", "4f", "1/3", "2/3", 0.1442], ["P", "4f", "1/3", "2/3", 0.5432]], "relaxed_in": "r²SCAN", "starting_structure": "a measured one from the Crystallography Open Database"}, "ground_state": {"method": "r²SCAN", "program": "dft", "energy_above_hull_meV_per_atom": 0, "magnetic_order": "none"}, "notes_on_the_results": {"notes": ["Every transition is moved up by 0.53 eV, which makes the least direct gap 1.04 eV, as in HSE06. The band gap in HSE06 is 0.59 eV, and without phonons nothing is absorbed between the two.", "The transition across r²SCAN's least direct gap, at Γ, is forbidden or nearly so: its Kane energy 2|p|²/m is under 0.01 eV. The first transition at that point whose mean Kane energy is 1 eV or more lies 0.91 eV higher.", "Direct absorption that is under 1 per μm, but can still matter in a thick piece, begins at the least direct gap of 1.04 eV.", "Some polarisation reaches 1 per μm at 2.25 eV, and at 2.48 eV all of them do, a spread of 0.23 eV. By axis, it is first reached at 2.25 eV across c and 2.48 eV along c.", "Up to 8 eV, the mean ε₂, smoothed, has peaks of 18 at 3.3 eV, 13 at 4.5 eV and 8.9 at 6.6 eV.", "Light of 589 nm lies above the direct gap, so the index there is the real part of a complex one, which we haven't tested and which can change fast with the wavelength. The mean index rises by 1.0511 from 656 to 486 nm, for an Abbe number of 2.6, which doesn't count, since the crystal absorbs at or near those wavelengths.", "Sunlight (AM1.5G) offers 62.9 mA/cm² above the band gap of 0.59 eV, of which a film 500 nm thick on a mirror, with no reflection at its front, absorbs 13.0 by direct transitions. With only the radiative loss of a perfect absorber with that gap, a film's efficiency would be 3.3%. With so indirect a gap a real film also absorbs with a phonon's help, as silicon does, and could be far more efficient. That is as uncertain as the absorption near the edge.", "The shift exceeds the gap that it corrects, so the strength of the absorption near the edge is uncertain.", "The remaining notes are on the crystal's structure and ground state.", "In r²SCAN, a gap as narrow as this crystal's is often half the real one, or less."]}, "run_times": {"this_property": ["HSE06 single point with band energies (28 atoms, 49 k-points, bands at 5 k-points): 47 s on 32 vCPUs (AMD EPYC).", "r²SCAN single point with independent-particle optics, 2 runs (28 atoms, 81 k-points): 56 s (1 k-point for the optics, 79 empty bands) and 25 min (142 empty bands) on 4 vCPUs (AMD EPYC).", "Together these used 2.1 vCPU-hours."]}}